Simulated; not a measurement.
{"formula": "AuInSn", "space_group": "P4_2/mmc", "property": "Mössbauer parameters", "of": {"nucleus": "197Au"}, "method": {"name": "r²SCAN", "program": "dft", "known_error": "Those of linear gold(I) were 11 to 38% too small, and those of square-planar gold(III) up to 1.9 mm/s off, most of all where the measured one is near zero."}, "notes": ["Spin–orbit coupling is left out, which can move the gradients at and beside Au, In and Sn. In our tests it moved some heavy elements' by next to nothing, and Bi's in Bi₂Se₃ by over half.", "The line was fitted to shifts from −1.47 to +2.45 mm/s, so one outside that range may be further off.", "The remaining notes are on the crystal's structure and ground state.", "r²SCAN puts grey tin, the reference for Sn, about 0.1 eV per atom too far below white tin, the metal (against the real difference in Mehl et al., arXiv:2010.07168). So a metal's formation energy can be about 0.1 eV too high for each Sn atom, as our fit to measured intermetallics also finds, with a wide scatter. That changes its energy above the hull only where elemental Sn is a competing phase."], "structure": {"cell": {"a": 4.705, "c": 6.627}, "sites": [["Au", "2c", 0, 0.5, 0], ["In", "2e", 0, 0, 0.25], ["Sn", "2f", 0.5, 0.5, 0.25]], "relaxed_in": "r²SCAN", "starting_structure": "a calculated one from the Alexandria database"}, "values": {"sites": {"Au": {"isomer_shift_mm_per_s": null, "quadrupole_splitting_mm_per_s": 0.14, "Vzz_1e21_V_per_m2": 1.34, "asymmetry": 0.01, "Vzz_axis": "at right angles to c"}}}, "ground_state": {"method": "r²SCAN", "program": "dft", "energy_above_hull_meV_per_atom": 19, "magnetic_order": "none"}, "notes_on_the_results": {"notes": ["The parameters are for atoms at rest. Velocities are for the γ ray of 77.3 keV. The splitting has the sign of eQVzz, for the ground level's tabulated quadrupole moment Q of +547 mb (Stone, IAEA, INDC(NDS)-0833, 2021).", "At Au the isomer shift comes out as +3.06 mm/s.", "At Au, a coarser mesh of k-points changes the quadrupole splitting by 0.02 mm/s.", "By Löwdin's projections in the DFT code, Au's d orbitals hold 9.59 electrons, and dxy + dx²−y² − (dxz + dyz)/2 − dz² is −0.01, with z along the axis of Vzz. These counts move charge from anions to cations, so they compare only between sites with like neighbours, and to about 0.03 electron. A positive imbalance makes Vzz more positive, but uneven p orbitals, which aren't counted, often outweigh it.", "The isomer shift is against a source in Pt, from the density at the nucleus by a straight line that is fitted to the measured shifts of 12 sites. It misses those by nearly a fifth of their range, so the shift isn't given as a value."]}, "run_times": {"this_property": ["r²SCAN single point with electric field gradients (6 atoms, 2,704 k-points): 56 s on 4 vCPUs (Intel Xeon).", "r²SCAN single point with electric field gradients on a coarser k-mesh as a check (6 atoms, 1,280 k-points): 13 s on 4 vCPUs (Intel Xeon).", "r²SCAN single point (6 atoms, 640 k-points): 14 s on 4 vCPUs (AMD EPYC).", "Together these used 5.5 vCPU-minutes."]}}